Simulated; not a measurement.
{"film": "NiAl", "face": "NiAl(100)", "precursor": "Ni(Me-amd)2", "co_reactants": ["Al(CH3)3"], "abbreviations": {"HMe-amd": "N,N'-dimethylacetamidine, C4H10N2", "Me-amd": "N,N'-dimethylacetamidinate, C4H9N2"}, "about": "A calculated cycle of thermal atomic layer deposition (ALD), in growth on one face of the film itself, so it says nothing of nucleation on another material. Its values are calculated, and use a measurement only where they say so. The precursor and the process may never have been tried, and volatility wasn't calculated. * marks an adsorbed species, (g) a gas and (s) a solid. Formulas show which atoms are joined, and no multiple bonds.", "caveat": "In rev-vdW-DF2's tests of this slab with Cl, CO and an adatom, a finer k-mesh than the energies' moved an energy of adsorption by up to 0.02 eV (1.4%), a wider cell (where the site was the same) by 0.007 eV (0.4%), and more held layers by 0.03 eV (1.9%), where the percentages are of those energies' mean size.", "series": ["Thermal ALD on NiAl(100) with Al(CH3)3, in which the metal's precursor changes", "Thermal ALD on NiAl(100) from Ni(Me-amd)2, in which the co-reactant changes", "Thermal ALD from Ni(Me-amd)2 and Al(CH3)3, in which the film or its face changes"], "conditions": "Ni(Me-amd)2 at 10 Pa for 2 s, then Al(CH3)3 at 100 Pa for 10 s, each followed by 5 s in vacuum. Single Al(CH3)3 units are in equilibrium with larger molecules, which are taken to land as such units with no barrier.", "method": {"slab": "The slab was cut from the crystal at rev-vdW-DF2's lattice (a = 2.881 Å), and is 8.6 Å thick, with its lowest 57% of atoms held and Al outermost. In rev-vdW-DF2 its surface energy is 26% above that of the lowest face that was tried, (110), at chemical potentials midway between those of the film's equilibria with its two neighbouring solids.", "dft": "Plane-wave PAW DFT in our DFT code. Each adsorbed fragment and each step was calculated alone on a slab about 11 to 14 Å wide. Learned potentials proposed poses and paths, and rev-vdW-DF2 gave the structures and the adsorbates' harmonic vibrations. r²SCAN+rVV10, optB88-vdW and RPBE are single points on those. optB88-vdW is close kin to rev-vdW-DF2, so their agreement shows little. RPBE has no dispersion, and can leave a molecule unbound on those structures, which acts as a false barrier to its landing, so its kinetics means little for bulky precursors.", "network": "The steps were listed by rule: the loss of each ligand, the scissions of small fragments, chosen transfers of H and of ligands, and the ways to volatile products. A step outside that list may be faster. A metal complex or silane that any of our cycles doses is taken only in the pose in which it lands, even where a step makes it on the face. Some have a form that is lower by 0.2 to about 2 eV, so such a step can be far too slow. A larger ligand breaks down only by the one or two routes that a rough search with the learned potential PET-MAD found easiest, and takes H in one order. That choice matters: for one Ru precursor, adding other cycles' carbon fragments cut the growth 7 to 600 times, and the precursor's own deposition thousands of times. The co-reactant by itself runs on all this cycle's steps, which depend on the precursor's ligands, so its own deposit, and whether growth counts as self-limited, can differ greatly between cycles on one face.", "rates": "Harmonic transition-state theory, on the adsorbates' own modes less a saddle's lowest, with those under 50 cm⁻¹ raised to that, and ideal gases with their full entropy. There's no tunnelling, and equivalent paths count once. Diffusion and a molecule's landing in its adsorbed state are assumed to have no barrier. An atom joins or leaves a solid, with no barrier, as a bare adatom. On a flat face a lone one usually lies well above the solid, so the last ligand may leave more easily at a real step or island. A metal atom can also do so with one of the face's O, as at a kink, and in a further run with one halogen. Either can give etching, which may or may not be real. Where DFT's layers of a compound film's own elements, or of Al or Zn, gather into islands, atoms also pass straight between those and the solids, which can speed etching as well as growth, though a step's values are a lone adatom's. Other atoms first have to leave theirs.", "simulation": "Our own mean-field rate equations, with 15 sites a nm² and nothing fitted to measurements, ran from the clean face for up to 100 cycles. Residues can go on building up for thousands, so even a growth that isn't marked as still changing may later fall, or stop. By-products never return, one with a metal, Si or B but no C or H leaves no faster than its vapour pressure in that functional allows (where it isn't also a reactant, and the calculated solids and 100 Pa of O2 can make it up; RPBE's is often many powers of ten above the others', and can give false etching), and the face keeps its structure. In a cycle, residues stay on top and block the face, and a solid that their chemical potentials favour is only noted. The precursor was also run by itself, on the steps that all its cycles on this face share, and once more with its metal's carbides, nitrides, oxides and phosphides free to grow and one atomic layer of the film within reach. Any carbon of its own can also become graphite, with no barrier, in a third such run, and in no other. In those three its own O, and its N except on a nitride, are crowded as its other fragments are. No other solid has a surface of its own, so the model can miss the growth of an oxide that ends a real window. The cycles ended sooner only where they repeated exactly, or were very slow to integrate. Any others are marked as still changing if their deposit varied by over 5% plus 0.005 atoms a nm² in the last 30, unless they swing. A swing's mean can depend on the time steps. The metal and each calculated compound of the film's two elements can grow, with no barrier to nucleation or to mixing, though a bare metal atom reaches a compound only through its pure solid, and one atomic layer of the earlier film can react in each cycle, or in the whole of a reactant's run by itself. Many windows rest on that depth. Bare foreign adatoms that are under 1e-20 a site name no solid, unless the face also holds islands of them, or bare carbon chains.", "crowding": "A fragment's binding weakens as in DFT's layers of it, or of one with the same two or more atoms other than H, and steeply beyond the densest, which a small cell can make too sharp for a large ligand. Any other, and NH3, is raised by the layer's spreading pressure times its van der Waals footprint, and if it's volatile by at most its binding. Any attraction in DFT's layers is left out, unless single atoms gather into islands. A gas with a calculated vapour pressure counts as volatile above 1e-4 Pa, a sharp switch that can itself start or stop the growth. Only this cycle's own layers lend their curves, so another cycle on this face may crowd the same fragment differently. A molecule that may lie on top of the layer takes almost no room, so one that evaporates slowly can pile up past a layer. A metal complex's saddle is raised as its reactants are, and any other by the mean of its two sides. There are no hydrogen bonds between unlike species, so NH3 and H2O are hindered too much. In 5678 of our rev-vdW-DF2 calculations of a fragment or a saddle in a layer of another, made after this rule was chosen, the mean rise was 0.52 eV, and 0.80 eV by this rule, whose mean error was 0.50 eV (77% of the rises' mean size). 40% of those layers were of O, CO, Cl or F, and 75% on pure metals. A full layer can jam, since a step's products need their whole size in it, which can give a false lack of growth. Growth can be very sensitive to those sizes: making one residue 7% smaller cut one cycle's a hundredfold, and giving fragments that differ only in H their own sizes, in place of one, moved some onsets by over 200 K, in several functionals alike. The model also assumes that H crowds only H, that bare metal atoms crowd only each other, that a co-reactant's own O, N, halogen, Si, B, Al or Zn species crowd only each other (but for O beside a halide or oxide precursor), and that all the rest crowd each other. In DFT's layers those groups do crowd each other. The assumption stands in for a real layer's defects and for reactions on top of it, so the groups' amounts can add up to more than a real face holds. One further run has a single group. Where a layer was calculated in two cells, and its lone fragment binds more strongly in the wider one than in the narrower, that gain is left out, as is any smaller repulsion."}, "checks_against_measurements": ["This model missed our pass mark against published processes (70% of each outcome right, and temperatures within 50 K, better than guessing their median and 75% in order). So did an earlier version, whose cases guided its changes. It ran at its own doses, on flat faces, and is fitted to no case, but wasn't built blind to any. Growth counted, self-limited or not, at any temperature that the paper tried, unless one foreign solid stayed favoured. The figures are rev-vdW-DF2's. Its new cases are too few for a pass. Of 6 processes that grew the metal, it grew it in 3, but all of those are just old cases with one more dose. In 6 that grew an oxide or a nitride, it grew no metal, but nothing else either. Many of the published ones are only upper bounds, and one is disputed. On the old cases, which are no test of the changes, it grew the metal in 19 of the 24 that did (RPBE in 4, and rev-vdW-DF2 in 2 if every adsorbate crowds every other), and wrongly in 3 of the 11 that didn't. It was off by 78 K (16%; +58 K) in 18 lowest reported temperatures of growth, against 47 K for guessing, and by 267 K (50%; +255 K) in 8 of decomposition, or 126 K (24%; +37 K) with graphite, against 86 K. Temperatures outside 50 to 650 °C count as those ends, and without graphite 9 of the 15 precursors didn't decompose below 650 °C. Most of the processes that grew the metal burn the ligands of Ru, Rh or Ir, and none confirms the model's growth from a chloride, or of a silicide or an aluminide.", "The model also missed our pass mark on published processes for Co, Cu, Ni, Pt, W and four nitrides, with no silicide or aluminide among them. They were listed beforehand, but the model was then changed after runs on closely related cycles, and a few weren't calculated. In rev-vdW-DF2 it grew the metal in 13 of 15 that did (7 if every adsorbate crowds every other, and 4 in RPBE), though two of those were only a Cu precursor's own decomposition. The count stayed at 13 until more of nitrogen's steps were added, which made it 14, but that came after these results had been seen, so the gain is no test. It grew the metal in just 2 of 12 more that had been set aside as poorer tests. It grew a conducting nitride in 2 of 10 that did, and only from 450 °C. Of 28 that gave an oxide, another nitride or nothing, it wrongly grew the conductor in 11 (4 with that crowding), and nothing in 14. With O₂ or O₃ as the only co-reactant, all 12 processes of Co, Cu, Ni and W really gave oxides, but it gave the metal in 7. It was off by a mean 122 K (23% of the absolute temperature; +89 K with its sign) in 11 lowest reported temperatures of growth, most of all on the nitrides, against 79 K for guessing their median. In 11 temperatures of decomposition, many only bounds and none on Cu or Ni, it was off by 264 K (51%; +264 K), or 135 K (26%; +84 K) with graphite, against 66 K. Those figures count as 650 °C the 2 that didn't grow below that, and the 7 that didn't decompose (1 with graphite).", "Against the tabulated enthalpies of 26 whole reactions of 12 precursors (halides, carbonyls and RuO₄), for each molecule of precursor, the mean absolute error was 1.57 eV (47% of the mean size) in rev-vdW-DF2, 1.59 (47%) in r²SCAN+rVV10, 1.94 (57%) in optB88-vdW and 1.76 (52%) in RPBE. Every one was too far uphill in every method, so the methods' spread doesn't show this error. VASP repeated three of them in all but RPBE, and was a further 0.05 to 0.36 eV uphill (2% to 13% of the error). In rev-vdW-DF2, 93 differences between them of over 0.3 eV (5.1 on average) were 15% off, and 95% had the right sign. So rev-vdW-DF2 missed our pass mark (0.5 eV and 15%). For 3 that burn two precursors' ligands, the mean absolute error was 5.53 eV (8.9% of the mean size) in rev-vdW-DF2, 4.46 (7.1%) in r²SCAN+rVV10, 5.67 (9.1%) in optB88-vdW and 4.88 (7.8%) in RPBE. So rev-vdW-DF2 missed our pass mark (the same).", "Against 15 barriers of small molecules on Ru, Rh, Ir and NiAl, derived from measurements (three are those of functionals that match molecular beams, one of them RPBE), the mean absolute error was 0.41 eV (46% of the mean size) in rev-vdW-DF2, 0.50 (55%) in r²SCAN+rVV10, 0.35 (39%) in optB88-vdW and 0.16 (18%) in RPBE. On average rev-vdW-DF2 put the 7 from the gas 0.56 eV (77%) too low, the 5 splittings on the surface 0.29 eV (31%) too low and the 3 recombinations 0.28 eV (22%) too high. In rev-vdW-DF2, 29 differences between them of over 0.2 eV (0.87 on average) were 58% off, and 86% had the right sign. So rev-vdW-DF2 missed our pass mark (0.2 eV and 25%, with differences under 50% off and 85% right in sign). RPBE met it. Trends between faces are barely tested. No measured case had a halogen, a precursor or a large ligand, or was on Mo or a silicide.", "Against 9 binding energies of H, O and small molecules on Ru, Rh and Ir, derived from measurements, the mean absolute error was 0.33 eV (29% of the mean size) in rev-vdW-DF2, 0.49 (43%) in r²SCAN+rVV10, 0.33 (29%) in optB88-vdW and 0.29 (25%) in RPBE. In rev-vdW-DF2, all of them were too strong. RPBE's error is mostly that of NH₃ and two alkanes, which it binds too weakly or not at all. In rev-vdW-DF2, 7 differences between them of over 0.2 eV (0.61 on average) were 25% off, and 100% had the right sign. So rev-vdW-DF2 missed our pass mark (0.2 eV and 25%, with differences under 50% off and 85% right in sign). Trends between faces are barely tested. No measured case had a halogen, a precursor or a large ligand, or was on Mo or a compound."], "this_network": {"fragments": 57, "steps": {"with a saddle": 87, "with an estimated top": 2}, "layers": 15}, "how_steps_are_given": "All are for the bare face, and count from reactants that lie apart, so crowding changes them. A rate is the constant times each reactant's coverage, and a landing's is for one site at its dose's pressure. The lists of fastest steps rank only scissions, chosen transfers and desorption, and not additions or most other reverse steps, which may be faster.", "cycle": {"simulation": "rev-vdW-DF2's at 400 °C", "outcome": "the cycles deposit an excess of the co-reactant's metal, with solid C favoured; the co-reactant by itself, from the clean face, goes on depositing its own metal", "route": "A closed route for one unit of film, which doesn't run at any useful rate. It's pieced together from the commonest steps in any of that simulation's cycles, with a preference for taking up a co-reactant and for ordinary by-products.", "net": {"reaction": "Ni(Me-amd)2(g) + Al(CH3)3(g) → NiAl(s) + CH3NC(CH3)NCH2(g) + CH3CHNCH3(g) + 3/2 C2H4(g) + HCN(g) + 5/2 H2(g)", "electronic energy, and free energy at 200, 300 and 400 °C with each gas at 1 bar, in eV": {"rev-vdW-DF2": [2.58, -1.1, -1.74, -2.37], "r²SCAN+rVV10": [3.12, -0.55, -1.19, -1.82], "optB88-vdW": [2.66, -1.02, -1.65, -2.29], "RPBE": [1.96, -1.72, -2.35, -2.99]}, "by_other_methods": {"about": "Enthalpy at 298 K, partly from measurement. The gases and the solid's free atoms are in each method, in Gaussians, with rev-vdW-DF2's vibrations. The atoms condense by their elements' measured enthalpies of sublimation (CRC Handbook, 2000), and a compound forms from its elements in rev-vdW-DF2. It has no spin–orbit coupling, whose lowering of a heavy atom would put deposition further downhill. No rate or simulation uses it. Against the tabulated enthalpies of 12 reductions of gaseous halides and oxides by H₂, the mean absolute error was 0.46 eV (20% of the mean size) in ωB97M-V, 0.55 (23%) in ωB97M(2) and 0.35 (15%) in CCSD(T). So ωB97M-V missed our pass mark (0.5 eV and 15%). On the 26 reactions by which the slabs' methods were checked, the mean absolute error was 0.72 eV (21% of the mean size) in ωB97M-V, 0.85 (25%) in ωB97M(2) and 0.32 (9.4%) in CCSD(T). On the 3 that burn ligands, the mean absolute error was 1.68 eV (2.7% of the mean size) in ωB97M-V, 1.68 (2.7%) in ωB97M(2) and 0.32 (2.1%) in CCSD(T) (on the 1 that gave a value). No scored case had Rh or Ir. The double hybrid ωB97M(2) can break down on Ni and Co complexes: it gives 4.0 eV for Ni(CO)4 → Ni + 4 CO, over twice CCSD(T)'s 1.9. No scored case had Co.", "enthalpy_at_25_°C_eV": {"CCSD(T)": 2.11, "ωB97M-V": 1.93, "ωB97M(2)": 2.73}}}, "doses": [{"dose": "Ni(Me-amd)2", "sum": "Ni(Me-amd)2(g) + 3 Al(CH3)* → NiAl(s) + 2 Al* + CH3NC(CH3)NCH2(g) + CH3CHNCH3(g) + 3/2 C2H4(g) + HCN(g) + 5/2 H2(g)", "steps": [{"step": "Ni(Me-amd)2(g) → Ni(Me-amd)2*", "rev-vdW-DF2": [0.0, 3.7, 3.7, 3.7], "r²SCAN+rVV10": [-6.67, 0.0, 3.7, 3.7, 3.7], "optB88-vdW": [-6.45, 0.0, 3.7, 3.7, 3.7], "RPBE": [-3.64, 0.0, 3.7, 3.7, 3.7]}, {"step": "Ni(Me-amd)2* → Ni(Me-amd)* + Me-amd*", "rev-vdW-DF2": [10.8, 11.1, 11.4], "r²SCAN+rVV10": [-0.75, 0.27, 10.3, 10.7, 11.0], "optB88-vdW": [-1.07, 0.2, 11.0, 11.3, 11.5], "RPBE": [-0.96, 0.33, 9.7, 10.2, 10.5], "bonds_at_the_saddle": "Ni–C 2.43 Å", "log10_prefactor": 13.1}, {"step": "Ni(Me-amd)* → Ni(CH3NC(CH3)NCH2)* + H*", "rev-vdW-DF2": [-0.15, 7.9, 8.8, 9.5], "r²SCAN+rVV10": [-0.19, 0.5, 9.0, 9.7, 10.2], "optB88-vdW": [-0.19, 0.67, 7.2, 8.2, 8.9], "RPBE": [-0.29, 7.2, 8.2, 9.0], "bonds_at_the_saddle": "C–H 1.61 Å", "log10_prefactor": 14.0}, {"step": "Ni(CH3NC(CH3)NCH2)* → Ni* + CH3NC(CH3)NCH2*", "rev-vdW-DF2": [-0.29, 0.83, 4.5, 5.9, 6.9], "r²SCAN+rVV10": [-0.19, 0.96, 3.1, 4.7, 5.9], "optB88-vdW": [-0.33, 0.82, 4.6, 6.0, 7.0], "RPBE": [-0.46, 0.96, 3.0, 4.7, 5.9], "bonds_at_the_saddle": "Ni–C 2.70 Å", "log10_prefactor": 13.2}, {"step": "Me-amd* → CH3CNCH3* + CH3N*", "rev-vdW-DF2": [-0.27, 0.28, 10.9, 11.4, 11.7], "r²SCAN+rVV10": [-0.2, 0.25, 11.2, 11.6, 11.9], "optB88-vdW": [-0.37, 0.26, 11.1, 11.5, 11.8], "RPBE": [-0.44, 0.2, 11.7, 12.1, 12.3], "bonds_at_the_saddle": "N–C 1.98 Å", "log10_prefactor": 13.8}, {"step": "CH3NC(CH3)NCH2* → CH3NC(CH3)NCH2(g)", "rev-vdW-DF2": [4.25, 4.25, -24.7, -17.0, -11.6], "r²SCAN+rVV10": [4.57, 4.57, -28.1, -19.8, -14.0], "optB88-vdW": [4.35, 4.35, -25.7, -17.8, -12.3], "RPBE": [3.0, 3.0, -11.4, -6.0, -2.2], "log10_prefactor": 20.4}, {"step": "Al(CH3)* → Al* + CH3*", "times": "3", "note": "Its top isn't a converged saddle, but is held where a learned potential's was.", "rev-vdW-DF2": [0.78, 3.4, 4.8, 5.8], "r²SCAN+rVV10": [-0.27, 0.82, 3.0, 4.5, 5.5], "optB88-vdW": [-0.23, 0.81, 3.1, 4.6, 5.6], "RPBE": [0.01, 1.11, 0.0, 2.0, 3.4], "log10_prefactor": 11.7}, {"step": "CH3N* → CH2N* + H*", "rev-vdW-DF2": [-0.05, 0.36, 10.2, 10.7, 11.0], "r²SCAN+rVV10": [-0.11, 0.28, 11.1, 11.4, 11.6], "optB88-vdW": [-0.06, 0.41, 9.7, 10.2, 10.6], "RPBE": [0.09, 0.45, 9.3, 9.9, 10.3], "bonds_at_the_saddle": "C–H 1.63 Å", "log10_prefactor": 13.8}, {"step": "CH2N* → HCN* + H*", "rev-vdW-DF2": [0.68, 7.3, 8.3, 9.1], "r²SCAN+rVV10": [0.67, 7.4, 8.4, 9.1], "optB88-vdW": [-0.27, 0.67, 7.4, 8.4, 9.2], "RPBE": [-0.11, 0.72, 6.9, 8.0, 8.8], "bonds_at_the_saddle": "C–H 1.96 Å", "log10_prefactor": 14.3}, {"step": "HCN* → HCN(g)", "rev-vdW-DF2": [2.45, 2.45, -8.5, -4.0, -0.9], "r²SCAN+rVV10": [2.57, 2.57, -9.7, -5.0, -1.7], "optB88-vdW": [2.52, 2.52, -9.2, -4.6, -1.4], "RPBE": [1.72, 1.72, -0.7, 2.5, 4.6], "log10_prefactor": 17.5}, {"step": "CH3* → CH2* + H*", "times": "3", "rev-vdW-DF2": [-0.2, 1.3, -0.3, 1.8, 3.4], "r²SCAN+rVV10": [-0.18, 1.35, -0.9, 1.4, 2.9], "optB88-vdW": [-0.26, 1.34, -0.7, 1.5, 3.0], "RPBE": [-0.08, 1.41, -1.5, 0.8, 2.5], "bonds_at_the_saddle": "C–H 1.59 Å", "log10_prefactor": 13.2}, {"step": "CH3CNCH3* + H* → CH3CHNCH3*", "rev-vdW-DF2": [0.19, 0.71, 5.8, 7.2, 8.1], "r²SCAN+rVV10": [0.14, 0.7, 5.9, 7.2, 8.2], "optB88-vdW": [0.25, 0.78, 5.1, 6.5, 7.6], "RPBE": [0.17, 0.61, 6.9, 8.0, 8.8], "bonds_at_the_saddle": "C–H 1.49 Å", "log10_prefactor": 13.4}, {"step": "CH3CHNCH3* → CH3CHNCH3(g)", "rev-vdW-DF2": [2.46, 2.46, -7.3, -2.9, 0.2], "r²SCAN+rVV10": [2.66, 2.66, -9.4, -4.6, -1.3], "optB88-vdW": [2.55, 2.55, -8.3, -3.7, -0.5], "RPBE": [1.4, 1.4, 3.9, 6.4, 8.1], "log10_prefactor": 18.7}, {"step": "2 CH2* → C2H4*", "times": "3/2", "rev-vdW-DF2": [0.4, 2.02, -8.0, -4.2, -1.6], "r²SCAN+rVV10": [0.43, 2.08, -8.7, -4.8, -2.1], "optB88-vdW": [0.49, 2.08, -8.6, -4.8, -2.1], "RPBE": [0.38, 2.07, -8.6, -4.7, -2.0], "bonds_at_the_saddle": "C–C 2.31 Å", "log10_prefactor": 13.5}, {"step": "C2H4* → C2H4(g)", "times": "3/2", "rev-vdW-DF2": [1.8, 1.8, -2.3, 0.9, 3.2], "r²SCAN+rVV10": [1.92, 1.92, -3.7, -0.2, 2.2], "optB88-vdW": [1.85, 1.85, -2.9, 0.5, 2.8], "RPBE": [1.25, 1.25, 3.5, 5.8, 7.3], "log10_prefactor": 16.7}, {"step": "2 H* → H2*", "times": "5/2", "rev-vdW-DF2": [1.0, 1.2, 0.7, 2.9, 4.5], "r²SCAN+rVV10": [1.13, 1.35, -0.9, 1.6, 3.4], "optB88-vdW": [1.07, 1.28, -0.2, 2.2, 3.9], "RPBE": [0.84, 1.16, 1.1, 3.3, 4.8], "bonds_at_the_saddle": "H–H 0.83 Å", "log10_prefactor": 13.5}, {"step": "H2* → H2(g)", "times": "5/2", "rev-vdW-DF2": [0.04, 0.04, 11.3, 11.2, 11.1], "r²SCAN+rVV10": [0.03, 0.03, 11.4, 11.3, 11.2], "optB88-vdW": [0.05, 0.05, 11.2, 11.1, 11.0], "RPBE": [0.0, 0.0, 11.7, 11.5, 11.4], "log10_prefactor": 11.5}, {"step": "Ni* → Ni(s)", "reaction_energy_eV": {"rev-vdW-DF2": 0.21, "r²SCAN+rVV10": -0.05, "optB88-vdW": 0.28, "RPBE": 0.38}}, {"step": "Ni(s) + Al* → NiAl(s)", "reaction_energy_eV": {"rev-vdW-DF2": -0.79, "r²SCAN+rVV10": -0.84, "optB88-vdW": -0.71, "RPBE": -0.78}}]}, {"dose": "Al(CH3)3", "sum": "Al(CH3)3(g) + 2 Al* → 3 Al(CH3)*", "steps": [{"step": "Al(CH3)3(g) → Al(CH3)3*", "rev-vdW-DF2": [-1.49, 0.0, 5.0, 4.9, 4.9], "r²SCAN+rVV10": [-1.74, 0.0, 5.0, 4.9, 4.9], "optB88-vdW": [-1.47, 0.0, 5.0, 4.9, 4.9], "RPBE": [-0.5, 0.0, 3.9, 3.2, 2.8]}, {"step": "Al(CH3)3* → Al(CH3)2* + CH3*, with no saddle by assumption", "note": "Many starts of Al(CH3)3* fell apart as they relaxed on the learned potential PET-MAD, so the simulation lets it split and rejoin with no saddle, beside any path that has one. DFT didn't test that.", "reaction_energy_eV": {"rev-vdW-DF2": -0.74, "r²SCAN+rVV10": -0.69, "optB88-vdW": -0.77, "RPBE": -0.96}}, {"step": "Al(CH3)2* → Al(CH3)* + CH3*", "rev-vdW-DF2": [-0.82, 0.06, 11.9, 12.0, 12.1], "r²SCAN+rVV10": [-0.79, 0.16, 10.8, 11.1, 11.3], "optB88-vdW": [-0.89, 0.01, 12.4, 12.4, 12.4], "RPBE": [-0.97, 0.07, 11.7, 11.9, 12.0], "bonds_at_the_saddle": "Al–C 2.98 Å", "log10_prefactor": 12.5}, {"step": "Al* + CH3* → Al(CH3)*", "times": "2", "note": "Its top isn't a converged saddle, but is held where a learned potential's was.", "rev-vdW-DF2": [1.01, 1.5, 3.3, 4.6], "r²SCAN+rVV10": [0.27, 1.09, 0.6, 2.6, 4.0], "optB88-vdW": [0.23, 1.04, 1.2, 3.0, 4.4], "RPBE": [-0.01, 1.1, 0.5, 2.5, 3.9], "log10_prefactor": 12.2}]}]}, "competing_reactions": {"fastest_steps_of_each_reactant_and_ligand": {"Ni(Me-amd)2*": [{"step": "Ni(Me-amd)2* → Ni(Me-amd)* + Me-amd*", "values": "as above"}, {"step": "Ni(Me-amd)2* → Ni(CH3NC(CH3)NCH2)(Me-amd)* + H*", "rev-vdW-DF2": [4.2, 5.6, 6.7], "r²SCAN+rVV10": [-0.57, 1.0, 3.6, 5.1, 6.2], "optB88-vdW": [-0.7, 0.92, 4.5, 5.9, 6.9], "RPBE": [-0.67, 1.15, 2.1, 3.9, 5.2], "bonds_at_the_saddle": "C–H 1.63 Å", "log10_prefactor": 14.0}, {"step": "Ni(Me-amd)2* + H* → Ni(Me-amd)* + HMe-amd*", "rev-vdW-DF2": [-3.8, -0.9, 1.2], "r²SCAN+rVV10": [-0.56, 1.57, -4.0, -1.1, 1.0], "optB88-vdW": [-0.65, 1.66, -5.0, -1.8, 0.4], "RPBE": [-0.7, 1.58, -4.1, -1.1, 0.9], "bonds_at_the_saddle": "Ni–N 2.03 Å, N–H 1.45 Å", "log10_prefactor": 12.8}, {"step": "Ni(Me-amd)2* → Ni(Me-amd)2(g)", "rev-vdW-DF2": [-43.5, -31.8, -23.6], "r²SCAN+rVV10": [6.67, 6.67, -47.2, -34.9, -26.3], "optB88-vdW": [6.45, 6.45, -44.8, -32.9, -24.6], "RPBE": [3.64, 3.64, -15.0, -8.3, -3.6], "log10_prefactor": 23.8}], "Al(CH3)3*": [{"step": "Al(CH3)3* → Al(CH3)2* + CH3*", "rev-vdW-DF2": [-0.74, 0.01, 12.4, 12.4, 12.4], "r²SCAN+rVV10": [-0.69, 0.13, 11.2, 11.4, 11.6], "optB88-vdW": [-0.77, 0.0, 12.7, 12.6, 12.6], "RPBE": [-0.96, 0.0, 13.0, 12.9, 12.9], "bonds_at_the_saddle": "Al–C 3.02 Å", "log10_prefactor": 12.5}, {"step": "Al(CH3)3* → Al(CH3)3(g)", "rev-vdW-DF2": [1.49, 1.49, 3.5, 6.1, 7.9], "r²SCAN+rVV10": [1.74, 1.74, 0.9, 3.9, 6.0], "optB88-vdW": [1.47, 1.47, 3.7, 6.2, 8.0], "RPBE": [0.5, 0.5, 13.0, 13.1, 13.1], "log10_prefactor": 19.2}], "Me-amd*": [{"step": "Me-amd* → CH3CNCH3* + CH3N*", "values": "as above"}, {"step": "Me-amd* → CH3NC(CH3)NCH2* + H*", "rev-vdW-DF2": [0.69, 6.8, 7.8, 8.6], "r²SCAN+rVV10": [-0.31, 0.67, 6.9, 7.9, 8.7], "optB88-vdW": [-0.21, 0.74, 6.3, 7.4, 8.2], "RPBE": [-0.39, 0.75, 6.1, 7.3, 8.1], "bonds_at_the_saddle": "C–H 1.66 Å", "log10_prefactor": 13.9}], "CH3*": [{"step": "CH3* → CH2* + H*", "values": "as above"}, {"step": "CH3* → CH3(g)", "rev-vdW-DF2": [2.71, 2.71, -12.1, -7.3, -4.0], "r²SCAN+rVV10": [2.61, 2.61, -11.1, -6.5, -3.3], "optB88-vdW": [2.72, 2.72, -12.2, -7.4, -4.1], "RPBE": [2.31, 2.31, -7.9, -3.9, -1.0], "log10_prefactor": 16.5}]}, "the_precursor_alone": {"about": "One dose and purge of the precursor on the clean face at 400 °C, in rev-vdW-DF2's simulation.", "gases_given_off_less_taken_up_per_nm2": {"HCN(g)": 1100, "CH3CHNCH3(g)": 1100, "H2(g)": 910, "Ni(Me-amd)2(g)": -900, "CH3NC(CH3)NCH2(g)": 670, "CH3(g)": 0.16, "CH4(g)": 0.075}, "left_on_each_nm2": {"CHCN*": 3.6, "C*": 3.2, "Al(Me-amd)*": 0.42, "N*": 0.056}, "doubt": "For its gases to leave at 400 °C, the model's crowding has to weaken their binding: CH3NC(CH3)NCH2's by at least 1.4 eV. On a real face they may stay, or react in another way.", "one_of_its_routes": "Ni(Me-amd)2(g) → Ni(s) + CH3NC(CH3)NCH2(g) + CH3CHNCH3(g) + HCN(g) + H2(g)", "steps": [{"step": "Ni(Me-amd)2(g) → Ni(Me-amd)2*", "values": "as above"}, {"step": "Ni(Me-amd)2* → Ni(Me-amd)* + Me-amd*", "values": "as above"}, {"step": "Ni(Me-amd)* → Ni(CH3NC(CH3)NCH2)* + H*", "values": "as above"}, {"step": "Ni(CH3NC(CH3)NCH2)* → Ni* + CH3NC(CH3)NCH2*", "values": "as above"}, {"step": "Me-amd* → CH3CNCH3* + CH3N*", "values": "as above"}, {"step": "CH3NC(CH3)NCH2* → CH3NC(CH3)NCH2(g)", "values": "as above"}, {"step": "CH3N* → CH2N* + H*", "values": "as above"}, {"step": "CH2N* → HCN* + H*", "values": "as above"}, {"step": "CH3CNCH3* + H* → CH3CHNCH3*", "values": "as above"}, {"step": "CH3CHNCH3* → CH3CHNCH3(g)", "values": "as above"}, {"step": "HCN* → HCN(g)", "values": "as above"}, {"step": "2 H* → H2*", "values": "as above"}, {"step": "H2* → H2(g)", "values": "as above"}, {"step": "Ni* → Ni(s)", "values": "as above"}]}, "by_thermodynamics": {"Ni(Me-amd)2": {"reaction": "23/2 NiAl(s) + Ni(Me-amd)2(g) → 5/2 Ni5Al3(s) + 4 AlN(s) + 7/2 C(s) + 9/2 CH4(g)", "electronic energy, and free energy at 200, 300 and 400 °C with each gas at 1 bar, in eV": {"rev-vdW-DF2": [-12.3, -13.9, -14.15, -14.4], "r²SCAN+rVV10": [-12.71, -14.31, -14.57, -14.81], "optB88-vdW": [-13.36, -14.96, -15.22, -15.46], "RPBE": [-10.34, -11.93, -12.19, -12.44]}}, "Al(CH3)3": {"reaction": "2 NiAl(s) + Al(CH3)3(g) → Ni2Al3(s) + 3/4 C(s) + 9/4 CH4(g)", "electronic energy, and free energy at 200, 300 and 400 °C with each gas at 1 bar, in eV": {"rev-vdW-DF2": [-1.76, -2.04, -2.1, -2.16], "r²SCAN+rVV10": [-1.78, -2.06, -2.12, -2.18], "optB88-vdW": [-1.71, -1.98, -2.04, -2.1], "RPBE": [-1.58, -1.86, -1.92, -1.98]}}}, "decomposition_in_the_gas": {"method": "Single points in Gaussian bases in our DFT code, on PBE0-D3(BJ) structures, for the single steps that a search with the learned potential OrbMol-v2 found likeliest. Saddles have transition-state theory's rates, and bonds that break without one a ceiling, from rejoining at every collision. The rates are for 10 Pa of the vapour in 100 Pa of N2, and are forward ones alone, so less is lost where the products rejoin. Surfaces, chains and routes of several steps aren't counted, and can be far faster. Against 5 measured rates of silanes' and aluminium alkyls' eliminations at high pressure, the rates were off by a mean factor of 18.1 in ωB97M-V, 19.8 in PBE0-D3(BJ) and 86.0 in r²SCAN-D4. As free-energy barriers, in ωB97M-V, 8 differences between them of over 0.2 eV (0.68 on average) were 29% off, and 100% had the right sign. So ωB97M-V missed our pass mark (tenfold, with differences under 50% off and 85% right in sign). No transition metal's rate was checked, nor the slowing at low pressure. These rates aren't in the simulation.", "Ni(Me-amd)2": {"fastest_at_400_°C": "Ni(Me-amd)2 → NiH(Me-amd) + CH3NC(CH3)NCH2", "doubts": ["Some of these results are doubtful; see the notes after them."], "log10 of a ceiling on the calculated channels' forward rate per second at 200, 300 and 400 °C": {"ωB97M-V": [-7.4, -2.3, 1.3], "PBE0-D3(BJ)": [-8.8, -3.4, 0.4], "r²SCAN-D4": [-7.5, -3.5, -0.3], "ωB97M(2)": [-10.5, -4.7, -1.8], "CCSD(T)": [-9.3, -5.1, -1.8]}, "notes_on_the_results": {"doubts": ["The fastest channel, Ni(Me-amd)2 → NiH(Me-amd) + CH3NC(CH3)NCH2, needs a change of spin, so its real rate may be lower by many powers of ten.", "ωB97M-V's energy of Ni(Me-amd)2 → NiH(Me-amd) + CH3NC(CH3)NCH2 is 43 kJ/mol below CCSD(T)'s 326 (both electronic), so the main value is unsure.", "The energy of Ni(Me-amd)2 → NiH(Me-amd) + CH3NC(CH3)NCH2 by ωB97M(2) lies 43 kJ/mol outside the other functionals' 283 to 305 (all electronic). Either side may be wrong."]}}, "Al(CH3)3": {"fastest_at_400_°C": "Al(CH3)3 → Al(CH3)2 + CH3", "log10 of a ceiling on the calculated channels' forward rate per second at 200, 300 and 400 °C": {"ωB97M-V": [-21.6, -14.8, -9.9], "PBE0-D3(BJ)": [-18.9, -12.6, -8.1], "r²SCAN-D4": [-17.6, -11.4, -7.1], "ωB97M(2)": [-21.1, -14.3, -9.6], "CCSD(T)": [-20.3, -13.7, -9.0]}}}}, "simulated_growth": {"about": "Simulated every 25 °C. Growth is the metal's atoms a nm² in the last cycle, and counts from 0.15. It's unlimited, as in chemical vapour deposition, if it's over 30 or if a dose of the precursor by itself still deposits over a quarter as much after 200 to 1,900 s of it, on the shared steps, which lack any traps or routes that this cycle's add. That deposit may then still be changing, by tenfold or more. What one reactant deposits otherwise is named at about that share, and etching is a net loss of the metal. Such rates assume an endless supply of gas. Self-limited growth needn't be saturated, since the cycle may clear the residues that stop a reactant by itself. A window is where growth is self-limited, the metal's share of the deposit is within 9 at.% of the film's, the precursor doesn't go on depositing with its residues, and no foreign solid is named. One is named only if it's favoured at the end of every dose (in unlimited growth, of the precursor's), among the elements and the incomplete set of compounds, nearly all binary, that were calculated. The face also has to hold over one atom a nm² of each of its foreign elements, even if only in whole ligands, so a solid may be favoured within a window too. Of several, the one that gains most for each of its atoms is named, though another may be more stable. Where the cycles swing, and no solid passes that test in all of them, one that passes it in over half of them is named. All four functionals put every checked deposition from a halide, a carbonyl or RuO4 too far uphill, by about half of its enthalpy's mean size, so a lack of growth, or etching, may be false even where they agree.", "doubt": "Any metal from the precursor by itself grows at this compound face's rates, though it would soon cover the face, so such growth may be false. As the precursor lands, a ligand already lets go of much of its hold on the metal, so its binding includes that, and its first barriers aren't those of the whole molecule. Whether a search finds such a form is partly chance, and can make similar precursors' binding differ by over 2 eV. The precursor's carbon has no sink in the model's main runs, so any that stays shuts the face, and limits the growth by assumption. A lack of deposition by the precursor alone, or a window's upper end, is therefore no sign that it's stable. In the other limit, if its carbon can also become graphite with no barrier, which may be too easy, the precursor alone first goes on depositing at 50 °C in rev-vdW-DF2. Only bare C atoms and chains become graphite, so any other fragments can jam the face, and delay that by over 100 K. In r²SCAN+rVV10 the equations couldn't be integrated at some temperatures up to 400 °C, which count as giving no growth. ", "rev-vdW-DF2": {"outcomes": {"50 to 225 °C": "no growth of NiAl, with solid C favoured", "300 to 325 °C": "no growth of NiAl, with solid C favoured", "350 °C": "no growth of NiAl, with solid C favoured; the co-reactant by itself, from the clean face, goes on depositing its own metal", "375 to 425 °C": "the cycles deposit an excess of the co-reactant's metal, with solid C favoured; the co-reactant by itself, from the clean face, goes on depositing its own metal", "500 to 525 °C": "unlimited growth, off the film's composition, with solid C favoured; the co-reactant by itself, from the clean face, goes on depositing its own metal", "550 to 650 °C": "unlimited growth, off the film's composition, with solid C favoured; a dose converts or removes nearly all of the main solid within reach, so the amounts may depend on that assumed depth; the co-reactant by itself, from the clean face, goes on depositing its own metal"}, "°C": [100, 200, 250, 400], "Ni in a cycle": [0, 0, 0, 0, 0, 0, 0], "Al in a cycle": [0, 0, 0.03, 0.024, 0.037, 0.37, 3.6], "Ni from the precursor alone, with no sink for its carbon": [0, 0, 0.32], "the same if its residues can form solids": [0.022, 0.19], "Ni from the precursor alone, if its residues can form solids, and its carbon graphite, with no barrier": [0.022, 0.19], "atoms from Al(CH3)3 alone, in one dose after a long exposure of the clean face": [0, 0, 0, 0.02, 0.023, 3.6], "still_changing_in_the_last_cycle": "75, 225 and 275 to 325 °C", "earlier_cycles_that_did_grow_where_the_last_doesn't,_if_ten_or_more": {"50 °C": 25, "100 °C": 18, "225 °C": 18, "250 °C": 15}, "C left in broken ligands by its first dose": [7.1], "at_350_°C_where_the_cycles_give_no_growth": {"left_on_each_nm2": {"CHCN*": 3.9, "C*": 2.6}}}, "r²SCAN+rVV10": {"outcomes": {"50 to 225 °C": "no growth of NiAl, with solid C favoured", "300 °C": "no growth of NiAl, with solid C favoured; the co-reactant by itself, from the clean face, goes on depositing its own metal", "325 °C": "the cycles deposit an excess of the co-reactant's metal, with solid C favoured; the co-reactant by itself, from the clean face, goes on depositing its own metal", "350 °C": "the equations couldn't be integrated", "375 to 450 °C": "the cycles deposit an excess of the co-reactant's metal, with solid C favoured; the co-reactant by itself, from the clean face, goes on depositing its own metal", "525 to 575 °C": "unlimited growth, off the film's composition, with solid C favoured; the co-reactant by itself, from the clean face, goes on depositing its own metal", "600 to 650 °C": "unlimited growth, off the film's composition, with solid C favoured; a dose converts or removes nearly all of the main solid within reach, so the amounts may depend on that assumed depth; the co-reactant by itself, from the clean face, goes on depositing its own metal"}, "°C": [100, 200, 250, 400], "Ni in a cycle": [0, 0, 0], "Al in a cycle": [0.013, 0.061, 0.77], "Ni from the precursor alone, with no sink for its carbon": [0.024, 0.0076], "the same if its residues can form solids": [0.02, 0.0056], "Ni from the precursor alone, if its residues can form solids, and its carbon graphite, with no barrier": [0.02, 0.0056], "atoms from Al(CH3)3 alone, in one dose after a long exposure of the clean face": [0, 0, 0.013, 0.024, 0.78, 66], "still_changing_in_the_last_cycle": "125 to 225, 275 and 525 °C", "earlier_cycles_that_did_grow_where_the_last_doesn't,_if_ten_or_more": {"100 °C": 74, "125 °C": 96, "150 °C": 48, "300 °C": 22}}, "optB88-vdW": {"outcomes": {"50 to 225 °C": "no growth of NiAl, with solid C favoured", "300 to 325 °C": "no growth of NiAl, with solid C favoured", "350 to 375 °C": "no growth of NiAl, with solid C favoured; the co-reactant by itself, from the clean face, goes on depositing its own metal", "400 °C": "the cycles deposit an excess of the co-reactant's metal, with solid C favoured; the co-reactant by itself, from the clean face, goes on depositing its own metal", "500 °C": "unlimited growth, off the film's composition, with solid C favoured; the co-reactant by itself, from the clean face, goes on depositing its own metal", "525 °C": "unlimited growth, off the film's composition, with solid C favoured; a dose converts or removes nearly all of the main solid within reach, so the amounts may depend on that assumed depth; the co-reactant by itself, from the clean face, goes on depositing its own metal", "550 to 650 °C": "unlimited growth, off the film's composition, with solid C favoured; the co-reactant by itself, from the clean face, goes on depositing its own metal"}, "°C": [100, 200, 250, 400], "Ni in a cycle": [0.041, 0, 0, 0, 0, 0, 0], "Al in a cycle": [0, 0.02, 0.034, 0.03, 0.29, 2.8], "Ni from the precursor alone, with no sink for its carbon": [0.39, 0.014, 0, 0], "the same if its residues can form solids": [0.016, 0.013, 0.023], "Ni from the precursor alone, if its residues can form solids, and its carbon graphite, with no barrier": [220, 0.016, 0.017, 0.37], "atoms from Al(CH3)3 alone, in one dose after a long exposure of the clean face": [0, 0, 0, 0.0066, 0.028, 0.28, 2.8], "still_changing_in_the_last_cycle": "50, 100 to 125, 225 to 325, 575 and 625 to 650 °C", "earlier_cycles_that_did_grow_where_the_last_doesn't,_if_ten_or_more": {"50 °C": 14, "125 °C": 52, "250 °C": 22}, "where_the_layer_swings_from_cycle_to_cycle_so_that_the_last_ones'_mean_is_given": "600 °C", "C left in broken ligands by its first dose": [6.6], "at_375_°C_where_the_cycles_give_no_growth": {"left_on_each_nm2": {"Al*": 9.8, "CHCN*": 3.5, "C*": 3.2}}}, "RPBE": {"outcomes": {"50 °C": "no growth of NiAl, with solid C favoured", "75 to 125 °C": "unlimited growth, off the film's composition, with solid C favoured", "150 to 275 °C": "no growth of NiAl, with solid C favoured", "300 to 325 °C": "no growth of NiAl, with solid C favoured; the co-reactant by itself, from the clean face, goes on depositing its own metal", "350 to 475 °C": "the cycles deposit an excess of the co-reactant's metal, with solid C favoured; the co-reactant by itself, from the clean face, goes on depositing its own metal", "500 to 550 °C": "unlimited growth, off the film's composition, with solid C favoured; the co-reactant by itself, from the clean face, goes on depositing its own metal"}, "°C": [100, 200, 250, 400], "Ni in a cycle": [0, 0.065, 0, 0, 0, 0], "Al in a cycle": [0, 0, 0.066, 0.0097, 0.32, 2.7], "Ni from the precursor alone, with no sink for its carbon": [3.0, 70, 1100, 54, 890], "Ni from the precursor alone, if its residues can form solids, and its carbon graphite, with no barrier": [3.0, 70, 1100, 16], "atoms from Al(CH3)3 alone, in one dose after a long exposure of the clean face": [0.0066, 0, 0.0058, 0.0091, 0.28, 2.1], "still_changing_in_the_last_cycle": "125, 200 to 225, 275 and 450 °C", "earlier_cycles_that_did_grow_where_the_last_doesn't,_if_ten_or_more": {"150 °C": 15, "200 °C": 23, "225 °C": 18}, "C left in broken ligands by its first dose": [6.3, 2.2, 2.1, 2.5, 4.6, 4.4, 3.4], "at_50_°C_where_the_cycles_give_no_growth": {"most_limiting_step": "2 H* → H2*, in the dose and purge of Al(CH3)3. Its barrier on the bare face is 1.16 eV. Made ten times faster both ways, it raises the growth a few cycles later from 0.11 to 0.44, the most of 9 tried that pile up no residue. Over the last 20 of 200 more cycles the mean growth is 0.45 with that haste, and 0.11 without."}}, "rev-vdW-DF2, if every adsorbate crowds every other": {"50 °C": "no growth of NiAl, with solid AlN favoured", "75 to 150 °C": "no growth of NiAl, with solid C favoured", "175 °C": "self-limited growth, off the film's composition, with solid C favoured", "200 °C": "unlimited growth, off the film's composition, with solid C favoured", "225 °C": "no growth of NiAl, with solid C favoured", "250 to 275 °C": "unlimited growth, off the film's composition, with solid C favoured", "300 to 325 °C": "self-limited growth, off the film's composition, with solid C favoured", "350 °C": "self-limited growth, off the film's composition, with solid AlN favoured", "375 to 425 °C": "growth, off the film's composition, with solid AlN favoured; the co-reactant by itself, from the clean face, goes on depositing its own metal", "450 to 650 °C": "unlimited growth, off the film's composition, with solid AlN favoured; the co-reactant by itself, from the clean face, goes on depositing its own metal"}}, "one_simulated_cycle": {"about": "Cycle 100 of rev-vdW-DF2's simulation at 400 °C, on each nm². Only the largest amounts are given.", "doses": [{"dose": "Ni(Me-amd)2", "gases_given_off_less_taken_up": {"CH3(g)": 0.078, "Al(CH3)3(g)": 0.055}, "left_after_its_purge": {"Al*": 10, "Al(CH3)*": 5.3, "CHCN*": 3.7, "C*": 3.1, "N*": 0.056}, "change_in_solids": {"Al(s)": 0.2}}, {"dose": "Al(CH3)3", "gases_given_off_less_taken_up": {"CH3(g)": 11, "Al(CH3)3(g)": -3.7, "H2(g)": 0.011, "C2H2(g)": 0.0056}, "left_after_its_purge": {"Al*": 10, "Al(CH3)*": 5.6, "CHCN*": 3.7, "C*": 3.1, "N*": 0.056}, "change_in_solids": {"Al(s)": 3.4}}]}, "simulated_window_up_to_400_°C": {"rev-vdW-DF2": "none", "r²SCAN+rVV10": "none", "optB88-vdW": "none", "RPBE": "none", "agreement": "No functional has one.", "rev-vdW-DF2, if every adsorbate crowds every other": "none"}}